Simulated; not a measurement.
{"formula": "ZrTaIr2", "space_group": "Amm2", "property": "optical response and colour of a metal", "method": {"name": "r²SCAN", "program": "dft", "known_error": "In our tests on 21 metals, its reflectance near 633 nm missed the measured one by 4 percentage points in the median, but by 19 to 28 in copper, TiN and AuAl₂, and in an earlier test by 38 in VN."}, "notes": ["The spectrum is that of independent particles, without local fields or spin–orbit coupling. The free electrons' damping isn't calculated, but taken as 0.1 eV. The transitions between bands are smeared by 0.1 eV, and their lifetimes, which would smooth peaks and dips, are left out.", "A reflectance is a flat surface's at normal incidence, and the colour is that of its mirror reflection in daylight. They and ε are means over polarisations. The film is free-standing and has that mean ε, and the sunlight is AM1.5G. The sphere is far smaller than the wavelength, and a value for a range is a mean over photon energy.", "The lowest plasmon is taken as the first energy at which ε₁ rises through zero with an ε₂ under 2, or under 5 if that zero is sharp. The strongest peak of energy loss can lie far higher. Over 8 eV ε₁ often grazes zero, so the plasmon can be many eV wide, and another zero could have counted. Its energy hasn't been tested against measurement."], "values": {"unscreened_plasma_energy_of_free_electrons_eV": 4.34, "least_unscreened_plasma_energy_over_polarisations_eV": 2.95, "polarisation_of_plasmon_and_onset": "along b", "lowest_plasmon_eV": 14.15, "interband_onset_eV": null, "reflectance_percent": {"450 nm": 52, "550 nm": 52, "633 nm": 51, "650 nm": 51}, "permittivity_at_633_nm": {"ε1": 9.8, "ε2": 23}, "interband_ε2": {"0.5 eV": 29, "0.75 eV": 35, "1 eV": 33, "1.25 eV": 28, "1.5 eV": 25, "2 eV": 22, "3 eV": 19, "5 eV": 17}, "colour_CIELAB": {"L*": 77, "a*": -2, "b*": 0, "C*": 2}, "sunlight_absorbed_by_an_opaque_piece_percent": 45, "daylight_through_a_10_nm_film_percent": 19, "width_of_hyperbolic_range_eV": 0.0, "absorption_of_a_small_sphere_in_water_um2_per_um3": {"400 to 700 nm": 9.9, "700 to 1350 nm": 4.2}, "mean_interband_ε2_from_800_to_2500_nm": 30}, "structure": {"cell": {"a": 4.378, "b": 3.091, "c": 10.212}, "sites": [["Zr", "2a", 0, 0, 0], ["Ta", "2b", 0.5, 0, 0.2885], ["Ir", "2a", 0, 0, 0.7394], ["Ir", "2b", 0.5, 0, 0.5535]], "relaxed_in": "r²SCAN", "starting_structure": "a calculated one from the Alexandria database"}, "ground_state": {"method": "r²SCAN", "program": "dft", "energy_above_hull_meV_per_atom": 38, "magnetic_order": "none"}, "notes_on_the_results": {"notes": ["The free electrons' plasma energy is 4.34 eV (4.5 along a, 5.3 along b and 3.0 along c). The plasmon is given for light polarised along b, where the crystal conducts best. That polarisation's ε₁ first rises through zero at 0.69 eV, but with an ε₂ of 34 that is too damped to count as a plasmon. The lowest zero that is sharp, or has little loss, is the plasmon at 14.15 eV.", "Up to 8 eV, the mean ε₂ of the transitions between bands has a local peak of 35 at 0.8 eV. For light polarised along b, the ε₂ of the transitions between bands is already over 1 at 0.3 eV, the lowest energy that is looked at, so no onset is given. A clear window, in which it stays under 1 just above the plasmon, is looked for only where the plasmon lies under 5 eV.", "The absorption of a small sphere of it in water has no strong, clear peak between 0.5 and 5 eV, but rises to 32 μm² per μm³ by 5 eV. The sphere's plasmon needs ε₁ near −3.5 and a small ε₂.", "From 0.44 eV to 1.72 eV, ε₁ is negative for one polarisation and positive for another, and that is the widest of several such stretches. But to count as hyperbolic it has to be larger in size than ε₂ in both, and no such range is 0.05 eV wide. Within that stretch it comes nearest at 0.58 eV, where ε is −21 + 66i along a, −26 + 32i along b and 17 + 23i along c.", "The remaining notes are on the crystal's structure and ground state.", "The crystal's relaxation began in space group Pm with 4 atoms in the primitive cell, and ended within 0.03 Å of the higher symmetry of space group Amm2."]}, "run_times": {"this_property": ["r²SCAN single point with independent-particle optics (4 atoms, 900 k-points, 450-point k-mesh for the optics, 72 bands, k·p interpolation between the k-points): 55 s on 4 vCPUs (AMD EPYC)."]}}